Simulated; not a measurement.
{"formula": "Fr2PbCl6", "space_group": "Fm-3m", "property": "electric field gradients and quadrupole couplings", "method": {"name": "r²SCAN+rVV10", "program": "dft", "known_error": "In our tests on 74 crystals, 83 quadrupole couplings of various elements lay typically 10% from the measured ones, and within 25% four times in five, though small ones can be far off."}, "notes": ["The gradients are for atoms at rest. Vzz is the tensor's principal value of largest size. A coupling is the size of eQVzz/h, for the isotope's tabulated quadrupole moment Q (Stone, IAEA, INDC(NDS)-0833, 2021).", "Spin–orbit coupling is left out, which can move the gradients at and beside Pb. In our tests it moved some heavy elements' by next to nothing, and Bi's in Bi₂Se₃ by over half.", "The remaining notes are on the crystal's structure and ground state.", "Nearly all the compounds of Fr from which the hull is built are copies of like elements' compounds, so a missing competing phase is likelier than usual.", "The gap of a halide in r²SCAN+rVV10 is typically 25 to 35% too narrow, by our tests."], "structure": {"cell": {"a": 10.496}, "sites": [["Fr", "8c", 0.25, 0.25, 0.25], ["Pb", "4a", 0, 0, 0], ["Cl", "24e", 0.2426, 0, 0]], "relaxed_in": "r²SCAN+rVV10", "starting_structure": "a guess, made by putting other elements into another crystal's structure, with its cell estimated from like compounds, by learned potentials and a fit to DFT's volumes"}, "values": {"sites": {"Fr": {"Vzz_1e21_V_per_m2": 0.0}, "Pb": {"Vzz_1e21_V_per_m2": 0.0}, "Cl": {"Vzz_1e21_V_per_m2": 18.0, "asymmetry": 0.0, "Vzz_axis": "along ⟨100⟩ (towards a neighbouring Pb)", "isotope": "35Cl", "quadrupole_coupling_size_MHz": 35.6, "highest_NQR_line_MHz": 17.8}}}, "ground_state": {"method": "r²SCAN+rVV10", "program": "dft", "energy_above_hull_meV_per_atom": 0, "magnetic_order": "none"}, "notes_on_the_results": {"notes": ["Among the atoms of Cl, Vzz lies along 3 different directions.", "By Löwdin's projections, Cl's p orbital along the axis of Vzz holds 1.60 electrons, and the two across it 1.94 each on average. These counts move charge from anions to cations, so they compare only between sites with like neighbours, and to about 0.03 electron. In our tests such counts followed large changes of a gradient, but not always those of about 10%."]}, "run_times": {"this_property": ["r²SCAN+rVV10 single point with electric field gradients (9 atoms, 5×5×5 k-mesh): 10 s on 4 vCPUs (AMD EPYC).", "r²SCAN+rVV10 single point (9 atoms, 5×5×5 k-mesh): 27 s on 4 vCPUs (Intel Xeon).", "Together these used 2.5 vCPU-minutes."]}}